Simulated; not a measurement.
{"formula": "Fe2CuGa", "space_group": "P4/mmm", "property": "band gap", "method": {"name": "HSE06, without phonons or spin–orbit coupling", "program": "dft", "known_error": "In our tests HSE06 closed several narrow gaps, of up to 0.3 eV, and an optical one of 0.75 eV. A zero can also be false where the real crystal has a lower symmetry."}, "notes": ["The remaining notes are on the crystal's structure and ground state.", "r²SCAN puts the magnetic metals Cr, Fe and Co too low in energy beside many of their compounds, so one that has been made can seem unstable, most of all where that element is among its competing phases.", "r²SCAN can give a metal moments that are too large, or that the real one lacks, and can choose the wrong order."], "values": {"band_gap_eV": 0.0}, "structure": {"cell": {"a": 3.551, "c": 3.873}, "sites": [["Fe", "2e", 0, 0.5, 0.5], ["Cu", "1a", 0, 0, 0], ["Ga", "1c", 0.5, 0.5, 0]], "relaxed_in": "r²SCAN", "starting_structure": "a calculated one from the Alexandria database"}, "ground_state": {"method": "r²SCAN", "program": "dft", "energy_above_hull_meV_per_atom": 56, "band_gap_eV": 0.0, "magnetic_order": "ferromagnetic"}, "notes_on_the_results": {"notes": ["Neither spin has a gap at the Fermi level in HSE06."]}, "run_times": {"this_property": ["HSE06 single point with band energies (4 atoms, 384 k-points, bands at 2 k-points, spin-polarised): 19 s on 16 vCPUs (AMD EPYC).", "HSE06 single point (4 atoms, 384 k-points, spin-polarised): 14 s on 16 vCPUs (AMD EPYC).", "Together these used 8.8 vCPU-minutes."]}}